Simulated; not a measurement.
{"kind": "a ferroelectric domain wall's energy and its barrier to moving", "material": "CdS", "phase": "wurtzite (P6₃mc), whose non-polar parent has flat hexagonal layers. That phase is assumed, and needn't be the stable one, nor switch in practice", "condition": "a bulk crystal strained across its polar axis, by +3% in both directions, with c relaxed, as in a film", "wall": "180° wall on (21-30), an IDB* with a kink every 2½ cells, whose step moves those kinks", "method": "Plane-wave PAW DFT at 0 K, with no applied field and no zero-point energy, in our DFT code, whose builds are named with the runs below. The main method is r²SCAN+rVV10, on whose forces the structures were relaxed. The periodic cell has 108 sites and two walls, and is 38 Å long. Its first two vectors are the single domain's, and its third was free, under that domain's own stress, so that the energies are enthalpies. The two domains were joined at a plane and relaxed, from 3 starts. The learned potential PET-MAD then relaxed 15 shaken or shifted copies of one wall, and DFT tried 1 of the other forms that it found. The step is a climbing elastic band of 7 images, on which one wall moves by 1.40 Å to its next like place, everywhere at once. PET-MAD relaxed 4 starting paths, and DFT 1 of them, with steps that the potential proposed. All that was done again in r²SCAN and PBEsol, each from its own relaxed crystal. The values in LDA and HSE06 are single points on the main method's structures, stretched to each one's own lattice, which tend to agree better than separate relaxations would. Our DFT code's energies are on a 3×2×1 k-mesh through Γ, where the relaxations had it shifted, at a cutoff of 390 eV (300 in HSE06). Its search for lower electronic states was on for each of those points, which were closed shells, without spin. A real wall moves far more easily, by small nuclei and with the help of heat.", "numerical_checks": "In a few early wurtzites and PbTiO₃, VASP's wall energies and barriers on the same structures lay within 3% of these. In 19 walls a search three times as wide changed no energy by over 0.1%, and lowered no barrier by over 3.4 mJ/m² (7%). In short cells of 17 wurtzites and PbTiO₃ the RPA's wall energies lay 3 to 14% over r²SCAN's, and its barriers within 9%. In AgI, CuI and CuBr its energies were 25 to 290% higher, and its barriers up to 41%. In nine fluorites its energies lay within 3%, but for the Pbca wall's, which were about 10 mJ/m² (35 to 71%) lower, and its barriers were up to 54% higher. In longer cells GaN's values moved by under 1%, and the energy and barrier of PbTiO₃'s 90° wall by 1.5 and 11%.", "series": ["The 180° wall on (21-30), an IDB* with a kink every 2½ cells, whose step moves those kinks, in bulk CdS that is strained across its polar axis, changing the biaxial strain"], "lab_check": "No measured barrier or binding energy was found, nor any directly measured wall energy, so those are unchecked. The main method met five of six marks on walls' structure and gap, which were set beforehand. At GaN's (10-10) wall one domain's Ga layers lie 7.5 pm along c from the other's N layers, against a measured 8 ± 1 (7% less), and the wall expands by 4.7 pm, against 0 ± 4, which is the miss (1.7% of the planes' spacing; Labat et al., doi:10.1021/acsnano.5b03857). That plane is lower than (11-20), as is seen. The gap there is unchanged within 0.4%, where luminescence suggests a fall of 0.55% (arXiv:1607.04036). That met its mark only barely, so small changes of a gap shouldn't be trusted. In GaN with 31% Sc, the steps between facing columns are 2% larger for the metals, and 15% smaller for N, than those imaged in a film that its authors modelled at that share (arXiv:2312.08645).", "wall_energy_mJ_per_m2": {"r²SCAN+rVV10": 101.5, "r²SCAN": 90.0, "PBEsol": 90.2, "LDA": 107.5, "HSE06": 83.1}, "barrier_to_one_step_mJ_per_m2": {"r²SCAN+rVV10": 43.4, "r²SCAN": 44.3, "PBEsol": 47.9, "LDA": 51.8, "HSE06": 46.7}, "agreement": "The methods agree on the sign of the wall's energy, and span 23% of the largest value. The methods agree on the sign of the barrier, and span 16% of the largest value.", "frame": "The wall lies in the xy plane, with the domain A above it and B below, and a step moves it upwards, so that B grows. From the non-polar parent, A's cations are shifted against its anions towards +x, and B's towards −x, and at a 90° wall both towards +z as well. A row is a line of atoms along x.", "in_r²SCAN+rVV10": {"single_domain": {"lattice_Å": {"a": 4.268, "c": 6.525}, "tensile_stress_GPa": {"a": 2.6, "c": 0.0}, "change_of_polarisation_as_the_wall_passes_by_Berry_phases_µC_per_cm2": 93.7}, "expansion_across_the_wall_pm": 10, "offset_of_A's_cation_lattice_from_B's_along_x_and_y_pm": [93, 0], "rows_across_the_wall": {"columns": "element, height above the wall (Å), shift along x (Å) from the middle of its three anions in the basal plane and the two along c", "rows": ["Cd -8.8 -0.705", "Cd -7.9 -0.705", "Cd -7.5 -0.705", "Cd -6.5 -0.703", "Cd -6.1 -0.708", "Cd -5.1 -0.706", "Cd -4.7 -0.710", "Cd -3.7 -0.695", "Cd -3.3 -0.699", "Cd -2.3 -0.684", "Cd -1.9 -0.597", "Cd -0.9 -0.581", "Cd -0.5 -0.586", "Cd 0.5 0.586", "Cd 0.9 0.581", "Cd 1.9 0.597", "Cd 2.3 0.684", "Cd 3.3 0.699", "Cd 3.7 0.695", "Cd 4.7 0.710", "Cd 5.1 0.706", "Cd 6.1 0.708", "Cd 6.5 0.703", "Cd 7.5 0.705", "Cd 7.9 0.704", "Cd 8.8 0.705"]}, "bonds_and_charges": {"about": "An ion's neighbours are the counter-ions within 1.27 times the mean of its three shortest bonds.", "in_a_domain": {"Cd": {"ions_by_number_of_neighbours": {"4": 2}, "shortest_mean_longest_bond_Å": [2.557, 2.562, 2.563], "least_and_most_Bader_charge": [0.95, 0.95]}, "S": {"least_and_most_Bader_charge": [-0.95, -0.95]}}, "within_2.9_Å_of_the_wall": {"Cd": {"ions_by_number_of_neighbours": {"4": 8}, "shortest_mean_longest_bond_Å": [2.536, 2.567, 2.601], "least_and_most_Bader_charge": [0.95, 0.95]}, "S": {"least_and_most_Bader_charge": [-0.96, -0.94]}}, "the_same_at_the_top_of_the_step": {"Cd": {"ions_by_number_of_neighbours": {"4": 9}, "shortest_mean_longest_bond_Å": [2.521, 2.578, 3.147], "least_and_most_Bader_charge": [0.95, 0.96]}, "S": {"least_and_most_Bader_charge": [-1.0, -0.94]}}}, "step": {"wall's_area_in_the_cell_Å2": 73.7, "images'_energies_meV": [0, 51, 162, 200, 150, 200, 162, 50, 0], "share_of_the_step's_dipole_by_formal_charges": [0.0, 0.08, 0.21, 0.32, 0.5, 0.68, 0.79, 0.92, 1.0], "furthest_move": "Cd, by 0.90 Å", "order": "The cell's 2 moving rows go one after another.", "field_that_would_tilt_every_image_below_the_start_to_first_order_MV_per_cm": 13.0}}, "in_r²SCAN": {"lattice_Å": {"a": 4.288, "c": 6.567}, "tensile_stress_GPa": {"a": 2.6, "c": 0.0}, "change_of_polarisation_as_the_wall_passes_by_Berry_phases_µC_per_cm2": 93.6}, "in_PBEsol": {"lattice_Å": {"a": 4.248, "c": 6.515}, "tensile_stress_GPa": {"a": 2.7, "c": 0.0}, "change_of_polarisation_as_the_wall_passes_by_Berry_phases_µC_per_cm2": 96.1}, "band_edges": {"about": "On the k-mesh, with the potentials lined up in the middles of the domains.", "r²SCAN+rVV10": {"gap_of_a_single_domain_eV": 1.512, "gap_of_the_cell_with_walls_eV": 1.513, "shifts_of_its_valence_and_conduction_edges_eV": [0.01, 0.01]}, "HSE06": {"gap_of_a_single_domain_eV": 2.051, "gap_of_the_cell_with_walls_eV": 2.051, "shifts_of_its_valence_and_conduction_edges_eV": [0.02, 0.01]}}, "structure_in_r²SCAN+rVV10": {"about": "The atoms within 5.5 Å of the plane where the domains were joined, in Å.", "cell": [[6.525, 0.0, 0.0], [0.0, 11.292, 0.0], [0.0, 4.036, 37.916]], "atoms": ["Cd -0.390 7.270 -5.171", "S 3.578 7.252 -5.171", "Cd 2.869 9.669 -4.714", "S 0.313 9.686 -4.690", "Cd -0.382 3.234 -3.759", "S 3.584 3.227 -3.788", "Cd 2.877 5.640 -3.301", "S 0.320 5.656 -3.309", "Cd -0.377 10.501 -2.351", "S 3.587 10.470 -2.386", "Cd 2.880 1.589 -1.970", "S 0.286 1.627 -1.893", "Cd -0.372 6.509 -1.008", "S 3.554 6.434 -0.972", "Cd 2.887 8.845 -0.548", "S 0.290 8.900 -0.480", "Cd 0.520 2.446 0.552", "S 3.118 2.391 0.484", "Cd 3.779 4.783 1.011", "S -0.146 4.857 0.975", "Cd 0.527 9.702 1.974", "S 3.121 9.664 1.898", "Cd 3.784 0.790 2.355", "S -0.179 0.821 2.391", "Cd 0.530 5.651 3.304", "S 3.088 5.636 3.312", "Cd 3.790 8.057 3.764", "S -0.176 8.064 3.792", "Cd 0.538 1.622 4.718", "S 3.094 1.606 4.694", "Cd 3.797 4.022 5.174", "S -0.170 4.040 5.174"]}, "run_times": ["r²SCAN+rVV10 relaxation of the unit cell in our DFT code, with starts or steps proposed by the learned potential PET-MAD, and its Berry phases, 2 runs (4 atoms): 26 to 83 s each on 8 vCPUs (AMD EPYC, Intel Xeon).", "r²SCAN+rVV10 relaxations and elastic bands of a clean wall in our DFT code, with starts or steps proposed by the learned potential PET-MAD (108 atoms): 2,195 s on 16 vCPUs (Intel Xeon).", "r²SCAN+rVV10 single points in our DFT code, with a search for lower electronic states (108 atoms): 378 s on 16 vCPUs (Intel Xeon).", "LDA relaxation of the unit cell in our DFT code, with starts or steps proposed by the learned potential PET-MAD, and its Berry phases, 2 runs (4 atoms): 25 to 34 s each on 8 vCPUs (AMD EPYC).", "LDA single points in our DFT code, with a search for lower electronic states (108 atoms): 118 s on 16 vCPUs (Intel Xeon).", "HSE06 relaxation of the unit cell in our DFT code, with starts or steps proposed by the learned potential PET-MAD, 2 runs (4 atoms): 28 to 45 s each on 8 vCPUs (AMD EPYC, Intel Xeon).", "HSE06 single points in our DFT code, with a search for lower electronic states (108 atoms): 42 s on one H100.", "r²SCAN relaxation of the unit cell in our DFT code, with starts or steps proposed by the learned potential PET-MAD, and its Berry phases, 2 runs (4 atoms): 71 to 82 s each on 8 vCPUs (Intel Xeon).", "r²SCAN relaxations and elastic bands of a clean wall in our DFT code, with starts or steps proposed by the learned potential PET-MAD (108 atoms): 1,490 s on 16 vCPUs (AMD EPYC).", "r²SCAN single points in our DFT code, with a search for lower electronic states (108 atoms): 80 s on 16 vCPUs (AMD EPYC).", "PBEsol relaxation of the unit cell in our DFT code, with starts or steps proposed by the learned potential PET-MAD, and its Berry phases, 2 runs (4 atoms): 18 to 21 s each on 8 vCPUs (AMD EPYC).", "PBEsol relaxations and elastic bands of a clean wall in our DFT code, with starts or steps proposed by the learned potential PET-MAD (108 atoms): 918 s on 16 vCPUs (AMD EPYC).", "PBEsol single points in our DFT code, with a search for lower electronic states (108 atoms): 205 s on 16 vCPUs (Intel Xeon)."]}